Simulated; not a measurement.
{"formula": "CaNi2O4", "space_group": "P2/c", "property": "relaxed structure and formation energy", "method": {"name": "r²SCAN+U (U = 2.4 eV on Ni)", "program": "dft", "known_error": "On oxides and halides with a U in our tests, it missed measured formation enthalpies by 0.03 eV per atom and volumes by 1% on average. Its competing phases and elements may have used any of our builds. Put on one zero, their energies agreed within 0.13 meV per atom in nine of ten, but about one magnetic run in fifty ended in another state."}, "notes": ["A learned potential took the relaxation's first steps, and DFT finished it. No distortion of lower symmetry was looked for, except any that an order of spins or orbitals brings, so the crystal may be unstable against one.", "The hull is built from a list of measured and predicted phases of these elements, in the same method. Most of those were relaxed by a learned potential and then loosely by DFT, which in a few left the potential's cell as it was.", "The energies of the metals with a U, and of O₂, F₂ and Cl₂, each have a shift that is fitted to measured formation enthalpies.", "A label such as Ca1 counts that element's sites, in the structure's order.", "The formation energy is relative to fcc Ca, Ni's fitted energy and O₂'s fitted energy.", "In our tests on oxides, the gap in r²SCAN with a U missed measured ones by 0.5 eV on average, and was about as often too wide as too narrow.", "r²SCAN+U can choose the wrong magnetic order, or give one to a crystal that really has none."], "caution": "Some of these results are doubtful; see the notes after them.", "values": {"formation_energy_eV_per_atom": -1.672, "energy_above_hull_meV_per_atom": 7, "band_gap_eV": 0.73, "gap_is_direct": false, "least_direct_gap_eV": 0.74, "density_g_per_cm3": 4.7, "volume_Å3_per_atom": 11.17, "magnetic_order": "ferrimagnetic", "kind_of_order_is_decided_in_this_method": false, "net_moment_μB_per_formula_unit": 1.0, "dimensions_of_bonding": 3, "is_polar": false, "nearest_neighbours_Å": {"Ni–O": 1.87, "Ca–O": 2.29}, "neighbours": {"Ca1 and Ca2": "6 O at 2.29 to 2.43 Å [distorted CaO₆ trigonal prism]", "Ni1, Ni2 and Ni3": "6 O at 1.87 to 2.18 Å [NiO₆ octahedron, uneven bonds, angles 81 to 101°]", "O1": "3 Ni (1 at 1.92, 1 at 1.93 and 1 at 2.11 Å) and 2 Ca at 2.36 and 2.43 Å", "O2": "3 Ni (2 at 1.87 and 1 at 2.11 Å, the nearest two 100° apart) and 1 Ca at 2.29 Å", "O3": "3 Ni (1 at 1.87, 1 at 1.89 and 1 at 2.05 Å) and 1 Ca at 2.30 Å", "O4": "3 Ni (1 at 1.88, 1 at 1.97 and 1 at 2.18 Å) and 2 Ca at 2.34 and 2.39 Å"}, "shortest_distances_of_other_pairs_Å": {"Ca–Ni": 2.81, "Ni–Ni": 2.85, "Ca–Ca": 3.5}, "lowest_mixture_of_other_formulas": [{"formula": "Ni7O8", "space_group": "Fm-3m", "share_of_atoms": 0.536, "formation_energy_eV_per_atom": -1.166, "structure_is_from": "our own calculations"}, {"formula": "CaO2", "space_group": "C2/c", "share_of_atoms": 0.268, "formation_energy_eV_per_atom": -2.259, "structure_is_from": "OQMD"}, {"formula": "Ca3Ni2O6", "space_group": "R-3c", "share_of_atoms": 0.196, "formation_energy_eV_per_atom": -2.285, "structure_is_by_analogy": true}], "energy_above_that_mixture_meV_per_atom": 7}, "structure": {"cell": {"a": 5.842, "b": 4.942, "c": 11.935, "beta": 114.83}, "sites": [["Ca", "2e", 0, 0.1369, 0.25], ["Ca", "2f", 0.5, 0.5272, 0.25], ["Ni", "2a", 0, 0, 0], ["Ni", "2d", 0.5, 0, 0], ["Ni", "4g", 0.2418, 0.4961, 0.9916], ["O", "4g", 0.116, 0.3224, 0.0986], ["O", "4g", 0.1959, 0.1733, 0.9038], ["O", "4g", 0.3029, 0.1838, 0.586], ["O", "4g", 0.3862, 0.328, 0.3969]], "relaxed_in": "r²SCAN+U (U = 2.4 eV on Ni)", "before_relaxation": {"source": "a calculated one from the Materials Project", "space_group": "P2/c", "cell": {"a": 5.823, "b": 4.953, "c": 11.92, "beta": 114.77}, "sites": [["Ca", "2e", 0, 0.1385, 0.25], ["Ca", "2f", 0.5, 0.5313, 0.25], ["Ni", "2a", 0, 0, 0], ["Ni", "2d", 0.5, 0, 0], ["Ni", "4g", 0.2424, 0.4957, 0.9915], ["O", "4g", 0.116, 0.3237, 0.098], ["O", "4g", 0.1962, 0.1734, 0.9044], ["O", "4g", 0.3045, 0.1816, 0.5841], ["O", "4g", 0.3855, 0.3313, 0.3963]]}}, "notes_on_the_results": {"notes": ["Through its 6 O, Ca1 shares edges with 2 Ca and 6 Ni, and corners with 6 Ni. Through its 6 O, Ca2 shares faces with 2 Ni, edges with 2 Ca, and corners with 12 Ni. Through their 6 O, Ni1 and Ni2 each share edges with 2 Ca and 6 Ni, and corners with 4 Ca. Through its 6 O, Ni3 shares a face with 1 Ca, edges with 1 Ca and 6 Ni, and corners with 5 Ca.", "Another structure of this formula, one from the Materials Project in space group Pnma, lies 3 meV per atom above the crystal, which counts as a tie, and its volume is about 12% smaller.", "The magnetic order is undecided, since the lowest states are too close to rank with confidence.", "Occupations of the d shells' natural orbitals, out of 1 for each spin, with U = 2.4 eV on Ni: Ni1, majority 1.00 × 3, 0.99, 0.58 and minority 1.00 × 2, 0.99, 0.37, 0.25; Ni2, majority 1.00 × 2, 0.99 × 2, 0.60 and minority 1.00 × 3, 0.36, 0.24; Ni3, majority 1.00, 0.99 × 3, 0.60 and minority 1.00, 0.99 × 2, 0.37, 0.24.", "The electrons with a U may settle in several states, and this is the lowest that a search found in this cell.", "The band gap is indirect, from the zone-boundary point k = (0, 0.5, 0) to a point near k = (0.16, 0.5, 0.09). At their nearest, the two edges' k-points lie 0.22 Å⁻¹ apart. Both edges of the gap belong to the majority spin. The least direct gap within one spin lies at the zone-boundary point k = (0, 0.5, 0). Here k is in the reciprocal axes of the conventional cell."]}, "run_times": {"relaxation_and_ground_state": ["The learned potential PET-OMat, first guess at the structure, which DFT may not use (28 atoms): 12 s on 4 vCPUs (AMD EPYC).", "r²SCAN+U single point, 63 runs (spin-polarised): from 12 s (28 atoms, 36 k-points) to 58 s (56 atoms, 64 k-points) on 16 vCPUs, summing to 26 min.", "r²SCAN+U single point, 5 runs (28 atoms): from 19 s (18 k-points, spin-polarised, light settings) to 40 s (24 k-points, spin-polarised) on 4 vCPUs (AMD EPYC), summing to 2.4 min.", "r²SCAN+U search for the lowest filling of the orbitals, 3 runs (28 atoms, 8 k-points, spin-polarised, light settings): 21 s to 2.5 min each on 4 vCPUs (AMD EPYC), summing to 3.5 min.", "r²SCAN+U relaxation (28 atoms, 60 k-points, spin-polarised, 8 steps): 34 s on 16 vCPUs (AMD EPYC).", "r²SCAN+U single point with band energies, 3 runs (28 atoms, 128 k-points, spin-polarised): from 35 s (bands at 20 k-points) to 66 s (bands at 151 k-points) on 16 vCPUs, summing to 2.3 min.", "Together these used 8.2 vCPU-hours."]}}